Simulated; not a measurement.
{"formula": "AgTe2O6", "space_group": "P-31m", "property": "Bader charges", "method": {"name": "r²SCAN, with Bader's analysis of the density", "program": "our DFT code", "known_error": "In our tests on over 100 crystals, our DFT code's and VASP's mean charges of an element differed by 0.01 e in the median, and by about 0.3 e at most, in perchlorates, where our DFT code's match a calculation with all the electrons."}, "notes": ["A Bader charge is not an oxidation state: in a salt it's usually smaller, and in an alloy it also counts how the atoms share the space.", "Our own script averages the atoms' charges, and gives any maximum of the density on a bond between two like atoms of a non-metal or metalloid to those atoms.", "Electrons between the atoms, as in an electride, count as an atom's unless the density has a maximum there.", "The values leave out spin–orbit coupling."], "structure": {"cell": {"a": 5.396, "c": 5.09}, "sites": [["Ag", "1a", 0, 0, 0], ["Te", "2d", "1/3", "2/3", 0.5], ["O", "6k", 0.3781, 0, 0.2886]], "relaxed_in": "r²SCAN", "starting_structure": "a calculated one from the Alexandria database"}, "values": {"mean_charges_e": {"Ag": 0.78, "Te": 3.06, "O": -1.15}, "mean_basin_volumes_Å3": {"Ag": 19.6, "Te": 10.4, "O": 14.6}}, "ground_state": {"method": "r²SCAN", "program": "our DFT code", "energy_above_hull_meV_per_atom": 90, "magnetic_order": "none"}, "run_times": {"this_property": ["Our DFT code, r²SCAN single point with Bader charges (9 atoms, 810 k-points): 21 s on 4 vCPUs (AMD EPYC)."]}}